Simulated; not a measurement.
{"step": "Co(tmeda)Cl2* → Co(tmeda)Cl* + Cl*", "covered_by": "Si*, 26 in the cell, or 16.6 a nm²", "abbreviations": {"tmeda": "tetramethylethylenediamine, C6H16N2"}, "face": "CoSi(100)", "about": "Part of a network of reactions for the thermal atomic layer deposition of CoSi on itself. The slab was cut from the crystal at rev-vdW-DF2's lattice (a = 4.419 Å), and is 7.5 Å thick, with its lowest 50% of atoms held and Co and Si outermost. In rev-vdW-DF2 it had the lowest surface energy, by only 1 to 3%, of 29 endings of 6 low-index faces that aren't polar, each in its smallest cell, at chemical potentials midway between those of the film's equilibria with its two neighbouring solids. In rev-vdW-DF2's tests of this slab with Cl, CO and an adatom, a finer k-mesh than the energies' moved an energy of adsorption by up to 0.008 eV (0.5%), a wider cell (where the site was the same) by 0.005 eV (0.3%), and more held layers by 0.01 eV (0.7%), where the percentages are of those energies' mean size. The clean slab has no moment in rev-vdW-DF2, but r²SCAN+rVV10 has a magnetic state that is 20 meV an atom lower, which isn't used.", "method": "Plane-wave PAW DFT in our DFT code. rev-vdW-DF2 made the structures and vibrations, from starts that learned potentials proposed, and r²SCAN+rVV10, optB88-vdW and RPBE are single points on those structures. optB88-vdW is close kin to rev-vdW-DF2, so their agreement shows little. RPBE has no dispersion, so it binds large fragments too weakly, to the slab and to each other. A star marks what is adsorbed. Energies are electronic, with no zero-point energy unless they say so. PET-MAD ran with D3 dispersion. The slab is Co64Si64, with its lowest 64 atoms held, in a cell of 1.56 nm² by 30 Å, with a dipole correction. Its k-mesh is 2×2 shifted for structures and 2×2 shifted for energies, which are extrapolated from a Gaussian smearing of 0.2 eV. Each energy had a search for lower electronic states. rev-vdW-DF2's also tested for a magnet, and the other methods have spin only where it found one. In a bond or a structure the slab's atoms are marked (s) and the layer's (l), and z is from the slab's highest atom under the layer alone. Atoms count as bonded within 1.22 times the sum of their covalent radii plus 0.1 Å, and hollows of different stacking aren't told apart. Wavenumbers are with the slab held still, so by the reduced mass the stretch of a bond to one of its atoms is too low, by up to about half where that atom is much the lighter. The layer is held still too, so the stretch of a heavy atom's bond to one of its light atoms can be several times too low. The layer serves as the surface. Its atoms stay near their places in the lowest arrangement found in which all touch the slab, and none of the slab's moves by over about 1.8 Å. Each energy is taken against that layer alone. Whatever the equation names is added to the whole layer. Whether such a layer would form, or last at a process's temperature, isn't tested here. Each reactant and product is at its lowest found, in a cell of its own with the whole layer.", "the_layer_alone_in_rev-vdW-DF2": {"copies_by_their_bonds": {"Si to 1 Co and 1 Si": 10, "Si to 1 Co": 5, "Si to 2 Co and 2 Si": 4, "Si to 2 Co and 3 Si": 4, "Si to 1 Si": 2, "Si to 2 Co and 1 Si": 1}, "contacts_of_bonding_length_between_copies": {"Si–Si": 47}}, "search": "The learned potential PET-MAD began 18 scans and 40 guesses with the bonds half made, and refined the lowest. DFT tried 4 of its lowest paths, and a lower one may exist. Moves between sites are taken to be faster than the step.", "known_errors": ["Against 15 barriers of small molecules on Ru, Rh, Ir and NiAl, derived from measurements (three are those of functionals that match molecular beams, one of them RPBE), the mean absolute error was 0.41 eV (46% of the mean size) in rev-vdW-DF2, 0.50 (55%) in r²SCAN+rVV10, 0.35 (39%) in optB88-vdW and 0.16 (18%) in RPBE. On average rev-vdW-DF2 put the 7 from the gas 0.56 eV (77%) too low, the 5 splittings on the surface 0.29 eV (31%) too low and the 3 recombinations 0.28 eV (22%) too high. In rev-vdW-DF2, 29 differences between them of over 0.2 eV (0.87 on average) were 58% off, and 86% had the right sign. So rev-vdW-DF2 missed our pass mark (0.2 eV and 25%, with differences under 50% off and 85% right in sign). RPBE met it. Trends between faces are barely tested. No measured case had a halogen, a precursor or a large ligand, or was on Mo or a silicide.", "In all 26 whole reactions that were checked against tabulated enthalpies (of metal halides, carbonyls and RuO₄), all four methods put the way from the gaseous precursor to the film too far uphill, by a mean 1.6 to 1.9 eV a molecule (47% to 57% of the mean size). Their spread doesn't show this error, and how it's shared among the steps is unknown.", "That check is of clean faces. Among spectators only two values were checked, water's binding among O on Ru and CO's barrier to burning among O on Rh (with 0.44 of a layer, against the measured 0.5), and the mean absolute error was 0.18 eV (20% of the mean size) in rev-vdW-DF2, 0.33 (37%) in r²SCAN+rVV10, 0.18 (21%) in optB88-vdW and 0.27 (30%) in RPBE. These are too few for a pass.", "A lower arrangement may exist. A fragment that is no step's reactant has seldom had such a start.", "Of 161 random states and tops on covered faces, a search twice as long from another seed found one lower by over 0.1 eV for 29 (18%), by 1.12 eV at most, and only a higher one for 25. It found one for 1 of the 2 that had none.", "In 14 random cases with no spin in the narrower cells, VASP's r²SCAN+rVV10 gave the saddles' heights over their two ends within 0.008 eV of this program's on average (1.0% of their mean size), and 0.04 eV at worst."], "outcome": "The top is a saddle that was converged on DFT's forces, with a negative curvature along its mode. DFT relaxations from its two sides gave the structures before and after it. Those could stop at 0.05 eV/Å, so either may be a shelf and no true minimum.", "top_above_the_reactants_eV": {"covered": {"rev-vdW-DF2": 0.16, "r²SCAN+rVV10": 0.23, "optB88-vdW": 0.08, "RPBE": -0.1, "range": "0.33 eV, 232% of their mean size (0.15 eV without RPBE)"}, "clean": {"rev-vdW-DF2": 0.14, "r²SCAN+rVV10": 0.18, "optB88-vdW": 0.13, "RPBE": 0.13}}, "top_above_the_free_molecule_eV": {"covered": {"r²SCAN+rVV10": -1.94, "optB88-vdW": -2.97, "RPBE": -0.84, "signs": "agree"}, "clean": {"rev-vdW-DF2": -3.58, "r²SCAN+rVV10": -3.0, "optB88-vdW": -3.52, "RPBE": -1.01}}, "top_above_the_products_eV": {"covered": {"rev-vdW-DF2": 1.78, "r²SCAN+rVV10": 1.64, "optB88-vdW": 1.67, "RPBE": 1.45, "range": "0.33 eV, 20% of their mean size (0.14 eV without RPBE)"}, "clean": {"rev-vdW-DF2": -0.08, "r²SCAN+rVV10": -0.07, "optB88-vdW": -0.12, "RPBE": 0.06}}, "reaction_energy_eV": {"covered": {"r²SCAN+rVV10": -1.41, "optB88-vdW": -1.6, "RPBE": -1.55, "signs": "agree"}, "clean": {"rev-vdW-DF2": 0.22, "r²SCAN+rVV10": 0.25, "optB88-vdW": 0.26, "RPBE": 0.07}}, "rise_of_the_top_from_the_clean_face_eV": {"r²SCAN+rVV10": 1.06, "optB88-vdW": 0.56, "RPBE": 0.17, "signs": "agree"}, "rates": {"about": "By transition-state theory, at kT/h over the highest in free energy of the top and the two sides, with no tunnelling, diffusion or count of equivalent paths. Where two fragments meet, a constant is per site, and is to be multiplied by both coverages. The adsorbate's atoms vibrate harmonically on a rigid slab, with imaginary modes and those under 50 cm⁻¹ raised to that, which understates the entropy of what is loosely bound. They leave out the layer's own vibrations and the entropy of its arrangements.", "°C": [200, 300, 400], "forward": {"rev-vdW-DF2_zero_point_change_to_the_top_eV": -0.02, "rev-vdW-DF2_prefactor_over_the_top_at_300_°C_per_s": "6.8e+12", "log10_rate_constant_per_s": {"rev-vdW-DF2": [11.3, 11.6, 11.8], "r²SCAN+rVV10": [10.5, 11.0, 11.3], "optB88-vdW": [12.2, 12.3, 12.4], "RPBE": [13.0, 13.1, 13.1], "range": [2.5, 2.1, 1.8], "range_without_RPBE": [1.7, 1.3, 1.1]}}, "backward": {"rev-vdW-DF2_zero_point_change_to_the_top_eV": 0.0, "rev-vdW-DF2_prefactor_over_the_top_at_300_°C_per_s": "3.3e+12", "log10_rate_constant_per_s": {"rev-vdW-DF2": [-6.5, -3.1, -0.8], "r²SCAN+rVV10": [-5.0, -1.9, 0.2], "optB88-vdW": [-5.3, -2.2, 0.0], "RPBE": [-4.1, -1.1, 1.1], "range": [2.4, 2.0, 1.9], "range_without_RPBE": [1.5, 1.2, 1.0]}}, "from_the_gas": {"about": "Of an ideal gas that is trapped at every collision, and then either leaves or takes this step, on 15 sites a nm².", "collisions_per_site_and_s_at_10_Pa": [5100.0, 4700.0, 4300.0], "log10_chance_per_collision": {"rev-vdW-DF2": [0.0, 0.0, 0.0], "r²SCAN+rVV10": [0.0, 0.0, 0.0], "optB88-vdW": [0.0, 0.0, 0.0], "RPBE": [-0.3, -1.2, -1.9], "range": [0.3, 1.2, 1.9], "range_without_RPBE": [0.0, 0.0, 0.0]}}}, "in_rev-vdW-DF2": {"apart": {"Co(tmeda)Cl2*": "Co to 2 Si", "Co(tmeda)Cl*": "Co to 3 Si; Cl to 1 Si", "Cl*": "Cl to 1 Si"}, "along_the_path": {"before": {"eV_against_the_top_on_the_structures_mesh": -0.04, "parting_Co1–Cl27_Å": 2.28, "bonded": "Co to 2 Si"}, "top": {"eV_against_the_top_on_the_structures_mesh": 0.0, "parting_Co1–Cl27_Å": 2.53, "bonded": "Co to 2 Si; Cl to 1 Si"}, "after": {"eV_against_the_top_on_the_structures_mesh": -0.23, "parting_Co1–Cl27_Å": 3.7, "bonded": "Co to 2 Si; Cl to 1 Si"}}, "at_the_top": {"bonds_to_the_slab_Å": {"Co1–Si(l)": [2.19, 2.22], "Cl27–Si(l)": [2.33]}, "own_bonds_Å": {"Co1–N6": 2.21, "C2–N6": 1.48, "N6–C7": 1.48, "N6–C11": 1.48, "C11–C14": 1.52, "Co1–N17": 2.19, "C14–N17": 1.49, "N17–C18": 1.48, "N17–C22": 1.48, "Co1–Cl26": 2.3, "Co1–Cl27": 2.53}, "bader_charge_e": -0.71, "bader_charges_e": {"Co1": 0.34, "C2": 0.31, "N6": -0.93, "C7": 0.29, "C11": 0.31, "C14": 0.3, "N17": -0.93, "C18": 0.29, "C22": 0.3, "Cl26": -0.59, "Cl27": -0.66}, "work_function_eV": {"the_layer_alone": 4.47, "with_it": 3.45}, "moment_of_the_cell_μB": 0.5, "wavenumbers_cm-1": "108i 40 47 53 65 86 109 119 127 155 177 192 211 213 225 234 262 266 269 277 287 301 322 375 383 440 447 459 485 574 760 785 916 939 985 987 1002 1025 1047 1079 1084 1102 1145 1167 1191 1221 1228 1267 1270 1333 1367 1387 1390 1410 1418 1420 1427 1432 1436 1438 1442 1446 1451 1454 1459 2877 2888 2893 2896 2898 2904 2984 2994 2998 3003 3006 3014 3054 3055 3063 3069", "structure_Å": "Co1 0.00 0.00 4.67; C2 1.96 -0.53 7.08; H3 2.81 -0.42 6.39; H4 1.64 -1.57 7.07; H5 2.30 -0.26 8.11; N6 0.87 0.37 6.66; C7 1.37 1.76 6.81; H8 2.26 1.88 6.18; H9 1.64 1.96 7.86; H10 0.60 2.47 6.47; C11 -0.32 0.18 7.52; H12 -0.97 1.06 7.37; H13 -0.03 0.15 8.59; C14 -1.06 -1.09 7.14; H15 -0.39 -1.95 7.19; H16 -1.89 -1.28 7.86; N17 -1.60 -1.02 5.75; C18 -1.91 -2.40 5.29; H19 -2.35 -2.35 4.29; H20 -2.63 -2.87 5.98; H21 -0.99 -3.00 5.25; C22 -2.88 -0.27 5.74; H23 -2.74 0.74 6.14; H24 -3.63 -0.82 6.34; H25 -3.23 -0.18 4.71; Cl26 -1.06 2.04 4.68; Cl27 1.32 -2.16 4.50; Si(l) -0.78 -0.16 2.60; Si(l) 1.44 0.80 3.22; Si(l) 1.63 -2.99 2.36"}}, "notes": ["Co(tmeda)Cl2* is bound differently on the clean face (Co to 2 Co and 2 Si; N to 1 Co; Cl to 1 Co (×2)), so the two faces' values are of unlike states.", "Co(tmeda)Cl* is bound differently on the clean face (Co to 2 Co and 2 Si; N to 1 Co; Cl to 1 Co), so the two faces' values are of unlike states.", "Some of the clean face's values are from a cell of another width.", "The two faces' tops are bound in unlike ways, so their difference includes a change of path.", "Where a top lies below the reactants or the products, the barrier is only the rise to the higher of those."], "doubts": ["Some of these results are doubtful; see the notes after them."], "notes_on_the_results": {"doubts": ["Co(tmeda)Cl2* moves distant atoms of the slab or the layer by up to 1.21 Å, so its energy may include a change of the face itself.", "In rev-vdW-DF2 2 of 4 starts of Co(tmeda)Cl2* didn't stay as they were. The lowest of those moved an atom of the surface by 1.8 Å, 0.33 eV below the given state, which may be short-lived.", "Co(tmeda)Cl2* on the clean face has a moment, but r²SCAN+rVV10 would make the whole slab a magnet. So that method ran without spin, and its energy includes rev-vdW-DF2's change with spin, of -0.00 eV.", "In rev-vdW-DF2 3 of 4 starts of Co(tmeda)Cl* didn't stay as they were. The lowest of those moved an atom of the surface by 1.6 Å, 0.39 eV below the given state, which may be short-lived.", "Cl* moves distant atoms of the slab or the layer by up to 1.42 Å, so its energy may include a change of the face itself.", "The top moves distant atoms of the slab or the layer by up to 0.51 Å, so its energy may include a change of the face itself.", "The top has a moment, but r²SCAN+rVV10 would make the whole slab a magnet. So that method ran without spin, and its energy includes rev-vdW-DF2's change with spin, of -0.02 eV."]}, "run_times": ["a search for a fragment's layers with the learned potential PET-MAD (160 atoms): 7,965 s on 16 vCPUs (AMD EPYC).", "anneals by molecular dynamics, and relaxations with a learned potential, and not DFT (154 atoms): 121 s on one shared H100.", "relaxations with a learned potential, and not DFT (154 atoms): 2 s on one shared H100.", "rev-vdW-DF2 relaxation of a slab in our DFT code, 5 runs (154 atoms): 181 to 740 s each on 16 vCPUs (AMD EPYC, Intel Xeon).", "rev-vdW-DF2 single point on a slab in our DFT code, with a search for lower electronic states, 5 runs (154 to 181 atoms): 72 to 1,944 s each on 16 vCPUs (Intel Xeon).", "a search for a fragment's poses with the learned potential PET-MAD (181 atoms): 4,692 s on 16 vCPUs (Intel Xeon).", "a search for a step's saddles with the learned potential PET-MAD (181 atoms): 3,425 s on 16 vCPUs (Intel Xeon).", "rev-vdW-DF2 search for a saddle and its ends in our DFT code, with the learned potential PET-MAD choosing the steps (181 atoms): 33,107 s on 16 vCPUs (Intel Xeon).", "r²SCAN+rVV10 single point on a slab in our DFT code, with a search for lower electronic states, 2 runs (154 to 181 atoms): 418 to 515 s each on 16 vCPUs (AMD EPYC, Intel Xeon).", "optB88-vdW single point on a slab in our DFT code, with a search for lower electronic states, 2 runs (154 to 181 atoms): 89 to 5,207 s each on 16 vCPUs (AMD EPYC, Intel Xeon).", "RPBE single point on a slab in our DFT code, with a search for lower electronic states, 2 runs (154 to 181 atoms): 44 to 1,607 s each on 16 vCPUs (AMD EPYC, Intel Xeon).", "rev-vdW-DF2 force constants of an adsorbate by finite differences in our DFT code, 5 runs (181 atoms): 2,364 to 4,266 s each on 16 vCPUs (AMD EPYC, Intel Xeon)."]}